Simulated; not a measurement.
{"formula": "PbTe", "space_group": "Fm-3m", "property": "self-trapping of a carrier as a small polaron", "of": {"carrier": "electron"}, "method": {"name": "r²SCAN+rVV10 supercell at one k-point, searched from several distortions in PBEsol, with the carrier's self-interaction avoided by taking its energy from an orbital of the distorted, neutral cell and its forces from a run with a twentieth of it", "program": "VASP 6.6.1, with our DFT code for the permittivities", "known_error": "In 34 cases in oxides and halides, of which only three were free holes, it agreed with measurement on whether a carrier traps itself."}, "notes": ["A starting distortion around a single atom was calculated for Pb, and for no other element.", "The values leave out spin–orbit coupling.", "The remaining notes are on the crystal's structure and ground state.", "The ground state's two gaps alone don't show whether spin–orbit coupling has inverted the bands.", "Without spin–orbit coupling, the gap in r²SCAN+rVV10 of a compound of Pb, Bi or Po can be far wider than the real one, as it is in PbTe and Bi₂Te₃.", "With spin–orbit coupling a gap in r²SCAN+rVV10 is usually too narrow, unless the bands are inverted, so it needn't be nearer the real one than the gap without."], "values": {"trapping_energy_eV": 0.0}, "structure": {"cell": {"a": 6.492}, "sites": [["Pb", "4a", 0, 0, 0], ["Te", "4b", 0.5, 0.5, 0.5]], "relaxed_in": "r²SCAN+rVV10", "starting_structure": "a measured one from the Crystallography Open Database"}, "ground_state": {"method": "r²SCAN+rVV10", "program": "our DFT code", "energy_above_hull_meV_per_atom": 0, "magnetic_order": "none"}, "notes_on_the_results": {"notes": ["The supercell has 54 atoms, and its images lie 13.8 Å apart. In that cell, at one mean-value k-point, away from Γ, VASP relaxed two starting distortions with PBEsol, in which none bound the electron, and then the likeliest of them with r²SCAN+rVV10. In r²SCAN+rVV10, at that k-point, the undistorted cell's lowest empty orbital is 68% on Pb and 32% on Te, counting only what lies within spheres about the atoms, which would miss much of it if it is s-like.", "No self-trapped electron was found. From the likeliest starting structure it spread too far to count as localised in both functionals, even when the forces that it exerts on the atoms were artificially increased. So the trapping energy is given as 0. A large polaron, wider than the cell, isn't ruled out."]}, "run_times": {"this_property": ["Our DFT code, r²SCAN single point, 2 runs (2 atoms): 3 s (8×8×8 k-mesh) and 6 s (5×5×5 k-mesh) on 4 vCPUs (Intel Xeon).", "Our DFT code, r²SCAN single point with band energies, 2 runs (2 atoms, 5×5×5 k-mesh): 3 s (bands at 47 k-points) and 5 s (bands at 13 k-points) on 4 vCPUs (Intel Xeon).", "Our DFT code, r²SCAN DFPT Γ-point phonons, permittivity and Born charges with their ground state (2 atoms, 7×7×7 k-mesh, 11×11×11 k-mesh for the density and further k-points of its own for the field's response): 38 s on 4 vCPUs (AMD EPYC).", "Our DFT code, r²SCAN DFPT Γ-point phonons with their ground state (2 atoms, 11×11×11 k-mesh): 12 s on 4 vCPUs (AMD EPYC)."]}}